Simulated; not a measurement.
{"formula": "Eu4As2O", "space_group": "I4/mmm", "property": "surface energy and work function", "of": {"face": "(1 0 1)", "termination": "half a plane of EuO, with Eu at 0.78 Å beneath it as cut"}, "method": {"name": "r²SCAN+rVV10 on a slab", "program": "dft", "known_error": "In our r²SCAN tests on four faces of Fe and Ni, work functions were 0.25 to 1.0 eV too low, and Fe's mean surface energy matched measurement; other magnets' are untested."}, "notes": ["The slab was started in the crystal's magnetic order, and no other was tried at the face.", "The surface stress is rough: in our test on one face of a metal, it went from 0.8 to 1.9 N/m with the mesh and the thickness.", "The moments are sizes, for each element's outermost atoms, however deep those lie. Each is within a sphere whose radius is about 0.4 of its atom's shortest bond, so a change in that bond at the face changes the value by that alone.", "The cut leaves half of one plane on each side, and a face that ends in a whole plane can have very different values.", "The slab is bare and stoichiometric. A learned potential (PET-OMat) chose its cut and starting positions, from which r²SCAN+rVV10 relaxed it. A reconstruction may have been missed, and no other thickness was tried.", "The remaining notes are on the crystal's structure and ground state.", "r²SCAN can make the volume of a compound of divalent Eu 5% too small."], "caution": "The crystal's structure or ground state is in some doubt; see the notes after the results.", "structure": {"cell": {"a": 4.71, "c": 15.83}, "sites": [["Eu", "4c", 0, 0.5, 0], ["Eu", "4e", 0, 0, 0.1725], ["As", "4e", 0, 0, 0.3647], ["O", "2a", 0, 0, 0]], "relaxed_in": "r²SCAN+rVV10", "starting_structure": "a measured one from the Crystallography Open Database", "slab": {"atoms": 42, "thickness_A": 13.5, "surface_cell": {"a": 4.71, "b": 16.52, "gamma": 90.0}}}, "values": {"surface_energy_J_per_m2": 0.83, "work_function_eV": 2.36, "tensile_surface_stress_averaged_over_directions_N_per_m": 0.8, "outer_atoms_move_out_from_slab_middle_A": {"Eu": 0.12, "O": -0.14}, "moment_within_spheres_of_topmost_atoms_μB": {"Eu": 6.69}, "their_moment_within_spheres_in_the_crystal_μB": {"Eu": 6.56}}, "ground_state": {"method": "r²SCAN+rVV10", "program": "dft", "energy_above_hull_meV_per_atom": 3, "magnetic_order": "ferromagnetic"}, "notes_on_the_results": {"notes": ["The cut breaks 15.4 Eu–As (3.18 to 3.38 Å), 15.4 Eu–Eu (3.33 to 3.61 Å) and 5.1 Eu–O (2.36 to 2.73 Å) bonds per nm², for the two new faces together.", "Another cut of this face gives 0.84 J/m², as the mean of its two sides.", "The remaining notes are on the crystal's structure and ground state.", "Its volume ends 6% smaller than in the measured structure from which it began, which is beyond the usual error.", "r²SCAN puts europium's filled 4f states too high, which often closes a gap, and then makes its magnetic order unreliable. In that functional the crystal's electrons nearly fill whole bands, so the real one may well be a semiconductor.", "r²SCAN+rVV10 can choose the wrong magnetic order in a metal."]}, "run_times": {"this_property": ["The learned potential PET-OMat, first guess at the structure, which DFT may not use (7 atoms): 7 s on 4 vCPUs (Intel Xeon).", "The learned potential PET-OMat, screening and relaxations of candidate slabs, 3 runs (at most 96 atoms): from 29 s (1 face) to 2.2 min (14 faces) on 16 vCPUs, summing to 3.5 min.", "r²SCAN+rVV10 relaxation in a fixed cell, 4 runs (spin-polarised, cell with vacuum, 5 steps): from 39 s (14 atoms, 64 k-points) to 6.3 min (42 atoms, 24 k-points) on 16 vCPUs, summing to 15 min.", "r²SCAN+rVV10 single point, 8 runs (spin-polarised): from 40 s (7 atoms, 1,296 k-points) to 7.8 min (42 atoms, 48 k-points, cell with vacuum) on 16 vCPUs, summing to 24 min.", "Together these used 11 vCPU-hours.", "These runs were for 4 cuts of its faces together."]}}